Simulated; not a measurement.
{"formula": "NaRuBr6", "space_group": "P4_2/m", "property": "refractive index and optical absorption", "method": {"name": "r²SCAN+rVV10 by independent particles, moved to HSE06's gap, without excitons, local fields, phonons or spin–orbit coupling", "program": "dft", "known_error": "We have no test on magnets, and in our tests on 54 other crystals with direct gaps over 1.2 eV, it missed the refractive index measured below the gap by 3% on average."}, "notes": ["In a magnet one shift for all transitions is crude, and those within an ion's own shell, which colour many such crystals, are missing.", "The onsets share the error of HSE06's gap. In our one test on a magnet of a 4d or 5d metal HSE06's gap was about 2 eV wider than the measured one, and in 44 magnetic insulators of 3d metals it missed by 0.7 eV on average.", "The remaining notes are on the crystal's structure and ground state.", "Without a U, the gap in r²SCAN+rVV10 of a compound with moments on an open d shell can be several times too narrow.", "r²SCAN+rVV10 can choose the wrong magnetic order, or give one to a crystal that really has none."], "caution": "Some of these results are doubtful; see the notes after them.", "values": {"refractive_index_at_long_wavelengths": 2.98, "electronic_permittivity": 8.85, "refractive_index_at_589_nm": 1.46, "refractive_index_at_589_nm_by_polarisation": {"across c": 1.51, "along c": 1.35}, "birefringence_at_long_wavelengths": 0.019, "birefringence_at_589_nm": 0.203, "abbe_number": null, "onset_of_direct_absorption_at_1_per_μm_eV": 1.15, "onset_above_band_gap_eV": 0.06, "onset_of_direct_absorption_at_10_per_μm_eV": 1.24, "direct_absorption_at_589_nm_per_μm": 35, "efficiency_of_an_ideal_solar_cell_0.5_μm_thick_by_direct_absorption_percent": 31.3}, "structure": {"cell": {"a": 6.399, "c": 11.134}, "sites": [["Na", "2e", 0, 0, 0.25], ["Ru", "2c", 0, 0.5, 0], ["Br", "4j", 0.2184, 0.1826, 0], ["Br", "8k", 0.2323, 0.6492, 0.1556]], "relaxed_in": "r²SCAN+rVV10", "starting_structure": "a calculated one, made by putting other elements into a structure from the Materials Project or the Crystallography Open Database and relaxing it with the learned potential PET-OMat"}, "ground_state": {"method": "r²SCAN+rVV10", "program": "dft", "energy_above_hull_meV_per_atom": 23, "magnetic_order": "antiferromagnetic"}, "notes_on_the_results": {"notes": ["Every transition is moved up by 0.54 eV, which makes the least direct gap 1.09 eV, as in HSE06. That is also its band gap.", "The transition across r²SCAN+rVV10's least direct gap is weak: its Kane energy 2|p|²/m is 0.03 eV, as a mean over polarisations (0.00 across c and 0.09 along c). The first transition at that point whose mean Kane energy is 1 eV or more lies 2.12 eV higher.", "The polarisations' onsets lie close together: their spread, from where one reaches 1 per μm to where all do, is 0.02 eV.", "Up to 8 eV, the mean ε₂, smoothed by 0.1 eV, has peaks of 13 at 1.5 eV, 6.5 at 3.4 eV and 4.0 at 5.7 eV.", "Light of 589 nm lies above the direct gap, so the index there is the real part of a complex one, which we haven't tested and which can change fast with the wavelength. The mean index doesn't rise from 656 nm to 486, where it is 2.31 and 1.91, so it has no Abbe number.", "Sunlight (AM1.5G) offers 44.4 mA/cm² above the band gap of 1.09 eV, of which a film 500 nm thick on a mirror, with no reflection at its front, absorbs 42.6. With only the radiative loss of a perfect absorber with that gap, a film's efficiency would be 31.3%.", "The order of its spins splits polarisations that the given structure makes alike, so the spread of the onsets is unsure, and the birefringence may owe something to that order.", "The remaining notes are on the crystal's structure and ground state.", "The ground state leaves out spin–orbit coupling, which is strong on Ru, and can change or remove the moments, and with them the order and any gap."]}, "run_times": {"this_property": ["HSE06 single point with band energies (32 atoms, 8 k-points, bands at 6 k-points, spin-polarised): 69 s on 32 vCPUs (Intel Xeon).", "r²SCAN+rVV10 single point with independent-particle optics (32 atoms, 48 k-points, 315 bands, k·p interpolation between the k-points, spin-polarised): 4.7 min on 16 vCPUs (Intel Xeon).", "r²SCAN+rVV10 single point with independent-particle optics (32 atoms, 48 k-points, 1 k-point for the optics, 70 empty bands, spin-polarised): 2.3 min on 16 vCPUs (Intel Xeon).", "Together these used 2.5 vCPU-hours."]}}